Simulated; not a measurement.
{"material": "WSSe (Se–W–S from the bottom) on WSSe (S–W–Se from the bottom), parallel, at +2% biaxial strain", "series": ["WSSe (Se–W–S from the bottom) on WSSe (S–W–Se from the bottom), parallel: the biaxial strain changes"], "method": "Plane-wave PAW DFT in VASP, with static nuclei and a dipole correction, for a free-standing stack. It's relaxed in r²SCAN+rVV10 at 380 eV and 12×12 k-points, and again in each of rev-vdW-DF2, optB86b-vdW and LDA, on that method's own lattice. The lattice is the lone layer's, with the stated strain (positive is tensile). HSE06-D3(BJ) gives single points on the r²SCAN+rVV10 structures, at 350 eV and 9×9 k-points. The RPA is a single point on PBEsol's orbitals at the r²SCAN+rVV10 structures, at 350 eV and 6×6 k-points in a cell 21 Å high, extrapolated from a response of up to 150 eV, without its long-wave term. Levels are generalised Kohn–Sham ones, on the mesh and the lines of symmetry, or for HSE06 on its mesh and at the main method's edges and valleys. Spin–orbit coupling is left out unless it's named, and starts with spin were tried in r²SCAN+rVV10. Each layer's type of structure is assumed, and it may never have been made in that form. The whole upper layer is shifted along the cell's long diagonal, and at each shift only its mean place in the plane is held. Each stacking keeps its symmetry, which in the hollows is threefold. Barriers and stresses are read from a Fourier series through those energies and slopes. Real bilayers switch by moving their walls, so the barrier gives no coercive field. The FFT grids are set by hand, so that compared runs share them, and VASP warns wherever one is under its accurate size.", "definitions": "In the eclipsed stacking the facing anions lie over each other, and the hollow ones are a third and two thirds of the cell's long diagonal from it. A stacking's letters are its planes' sites from the bottom, with capitals for the anions and a space between layers. Two layers are parallel if the sites run the same way from the first plane of each to its second. The binding energy is against the layers alone on the same lattice, per area of one interface, and a spacing is between the facing planes of atoms. The potential's step is the electrostatic potential in the vacuum above less that below, and so is positive where the dipole points up. An electron's vacuum level is that much higher below than above. The polarisation is the dipole per area, which is ε₀ times the step. The moved electrons are those that cross the middle of a gap as the layers are put together.", "known_errors": ["Against measurements, r²SCAN+rVV10's mean absolute error, as a share of their mean, is 16% for the steps of BN's and four dichalcogenides' parallel stacks of 2 to 6 layers (chiefly Wang et al., arXiv:2108.07659, and Cao et al., arXiv:2407.20303; 14 values, mostly too low; 18% in changes between like cases, with 13 of 16 the right way; mark met); 2.8% for a BN bilayer's steps up to 1.7 GPa (arXiv:2609.30491; 5 values, mostly too high; 13% in changes between like cases, with 10 of 10 the right way; mark met); 6% for the splittings at K between the layers of WSe₂ (2 values; 36% in changes between like cases, with 1 of 1 the right way; mark met); 7% for bilayers' shear modes (10 values, mostly too low; 29% in changes between like cases, with 4 of 4 the right way; mark met); 6% for their breathing modes (7 values, mostly too low; 48% in changes between like cases, with 5 of 5 the right way; mark met); 51% for a shear wall's width in WS₂ (Weston et al., arXiv:1911.12664, who don't define it; 1 value, too high; mark missed); 0.3% for hexagonal layers' lattice constants, against their bulk crystals' (11 values, mostly too high; 2.2% in changes between like cases, with 53 of 53 the right way; mark met); 1.6% for the distances between layers' middles, against their bulk crystals' (13 values, mostly too high; 3.4% in changes between like cases, with 67 of 67 the right way; mark met). The marks are our own, and were set beforehand.", "Barriers and binding energies weren't checked against measurements. In an early sample of these bilayers, the bridge's energy differs from the RPA's by 6% (40 cases, and 30% at worst) in r²SCAN+rVV10, and by 77% (40 cases, mostly above, and 124% at worst) in HSE06-D3(BJ). Neither the RPA nor HSE06-D3(BJ) has its own spacings, on which that energy depends steeply.", "The LDA has no long-range dispersion. Its binding energies in an early sample of bilayers differ from r²SCAN+rVV10's by 34% (144 cases, mostly below, and 50% at worst).", "In an early sample, Quantum ESPRESSO differs from VASP by 7% (47 cases, mostly below, and at worst −9.9 against +1.9 mV) in the step, and 11% (56 cases, mostly below, and 18% at worst) in the bridge's energy. Each such percentage is the sum of the differences' sizes over the sum of the values'. A later case can differ by more than the sample's worst.", "A Janus layer's own step differs between the codes through Quantum ESPRESSO's potentials, which were made for PBE. In one MoSSe layer its step is 11% under VASP's with PseudoDojo's and 5% over with SG15's, while harder potentials move VASP's by under 2%.", "Band edges and gaps weren't checked against measurements. These methods' gaps, HSE06's included, are usually under a free layer's quasiparticle gap."], "layers_from_the_bottom": [{"layer": "WSSe (S–W–Se from the bottom)", "structure": "trigonal prismatic (H)", "r²SCAN+rVV10": {"own_lattice_constant_A": 3.237, "strain_percent": 2.0, "size_of_its_own_step_V": 0.696}}, {"layer": "WSSe (Se–W–S from the bottom)", "structure": "trigonal prismatic (H)", "r²SCAN+rVV10": {"own_lattice_constant_A": 3.237, "strain_percent": 2.0, "size_of_its_own_step_V": 0.696}}], "symmetry": "The two hollow stackings are each other's mirror images, with the same energy and opposite dipoles. So only the first is listed, and the bridge and the eclipsed stacking have no vertical dipole.", "lattice_constant_A": {"r²SCAN+rVV10": 3.301, "rev-vdW-DF2": 3.298, "optB86b-vdW": 3.296, "LDA": 3.255}, "binding_energy_in_the_lower_hollow_meV_per_A2": {"r²SCAN+rVV10": 20.67, "LDA": 12.23}, "stackings": {"first hollow": {"sites": "AbA BcB", "spacing_A": {"r²SCAN+rVV10": 3.3, "rev-vdW-DF2": 3.205, "optB86b-vdW": 3.218, "LDA": 3.097}, "potential's_step_mV": {"r²SCAN+rVV10": -42.6, "rev-vdW-DF2": -47.4, "optB86b-vdW": -45.1, "LDA": -59.6, "HSE06-D3(BJ)": -40.0}, "upward_force_left_on_the_upper_layer_eV_per_A_per_cell": {"HSE06-D3(BJ)": -0.156}, "electrons_moved_up_1e12_per_cm2": {"r²SCAN+rVV10": [1.27]}, "rise_of_the_mean_potential_at_the_atoms_between_the_layers_mV": {"r²SCAN+rVV10": -41.6, "rev-vdW-DF2": -46.0, "rev-vdW-DF2 with spin–orbit coupling": -45.3, "optB86b-vdW": -43.6, "LDA": -57.3, "HSE06": -39.2}, "shear_mode_of_rigid_layers_per_cm": {"r²SCAN+rVV10": 14.6, "optB86b-vdW": 15.5, "LDA": 17.4}, "breathing_mode_of_rigid_layers_per_cm": {"r²SCAN+rVV10": 26.2, "rev-vdW-DF2": 27.0, "optB86b-vdW": 26.6, "LDA": 27.0}, "gap_eV": {"r²SCAN+rVV10": 1.165, "rev-vdW-DF2": 1.159, "rev-vdW-DF2 with spin–orbit coupling": 1.085, "optB86b-vdW": 1.178, "LDA": 1.197, "HSE06": 1.52}, "valence_and_conduction_edges_against_the_vacuum_above_eV": {"r²SCAN+rVV10": [-5.722, -4.557], "rev-vdW-DF2": [-5.772, -4.613], "rev-vdW-DF2 with spin–orbit coupling": [-5.744, -4.659], "optB86b-vdW": [-5.732, -4.555], "LDA": [-5.758, -4.561], "HSE06": [-5.928, -4.408]}, "their_places": {"r²SCAN+rVV10": ["Γ, with 44% and 56% on the layers from the bottom", "K, with 100% and 0% on the layers from the bottom"], "rev-vdW-DF2 with spin–orbit coupling": ["Γ, with 44% and 56% on the layers from the bottom", "K, with 99% and 1% on the layers from the bottom"], "HSE06": ["Γ, with 45% and 55% on the layers from the bottom", "K, with 100% and 0% on the layers from the bottom"]}, "splitting_of_the_top_two_filled_levels_at_K_meV": {"r²SCAN+rVV10": 51.0, "rev-vdW-DF2": 59.0, "rev-vdW-DF2 with spin–orbit coupling": 60.0, "optB86b-vdW": 55.0, "LDA": 75.0, "HSE06": 48.0}}, "bridge": {"sites": "midway between the hollows", "energy_over_the_first_hollow_meV_per_cell": {"r²SCAN+rVV10": 13.89, "LDA": 17.91, "HSE06-D3(BJ)": 28.54, "RPA@PBEsol": 13.38}, "spacing_A": {"r²SCAN+rVV10": 3.41, "LDA": 3.24}, "upward_force_left_on_the_upper_layer_eV_per_A_per_cell": {"HSE06-D3(BJ)": -0.147}}, "eclipsed": {"sites": "AbA AbA", "energy_over_the_first_hollow_meV_per_cell": {"r²SCAN+rVV10": 66.87, "LDA": 66.57, "HSE06-D3(BJ)": 133.84}, "spacing_A": {"r²SCAN+rVV10": 3.894, "rev-vdW-DF2": 3.809, "optB86b-vdW": 3.814, "LDA": 3.823}, "upward_force_left_on_the_upper_layer_eV_per_A_per_cell": {"HSE06-D3(BJ)": -0.121}}}, "sliding_between_the_hollows": {"change_in_the_step_from_the_first_to_the_second_mV": {"r²SCAN+rVV10": 85.1, "rev-vdW-DF2": 94.9, "optB86b-vdW": 90.3, "LDA": 119.2, "HSE06-D3(BJ)": 80.1}, "half_the_change_in_polarisation_pC_per_m": {"r²SCAN+rVV10": 0.377, "rev-vdW-DF2": 0.42, "optB86b-vdW": 0.4, "LDA": 0.528, "HSE06-D3(BJ)": 0.355}, "methods_agree_on_that_change's_sign": "yes", "barrier_from_the_lower_hollow_meV_per_cell": {"r²SCAN+rVV10": 13.89, "LDA": 17.91}, "barrier_from_the_lower_hollow_meV_per_A2": {"r²SCAN+rVV10": 1.472, "LDA": 1.953}, "largest_shear_stress_out_of_the_lower_hollow_MPa": {"r²SCAN+rVV10": 390.0, "LDA": 533.0}}, "lone_wall_between_opposite_domains": {"model": "These are worked out from each method's sliding curve and the layer's stiffness, by the continuum Frenkel–Kontorova model of two flat sheets that share the strain, and not from a cell with a wall in it. A shear wall runs along the slip, and a tensile one across it. The width is the slip over its steepest gradient.", "layer's_C11_and_C12_N_per_m": {"r²SCAN+rVV10": [125.6, 26.7], "rev-vdW-DF2": [117.9, 23.3], "optB86b-vdW": [118.7, 23.5], "LDA": [125.3, 24.4]}, "shear_wall's_energy_eV_per_nm": {"r²SCAN+rVV10": 0.858, "optB86b-vdW": 0.885, "LDA": 0.995}, "shear_wall's_width_nm": {"r²SCAN+rVV10": 4.36, "optB86b-vdW": 4.07, "LDA": 3.77}, "tensile_wall's_energy_eV_per_nm": {"r²SCAN+rVV10": 1.368, "optB86b-vdW": 1.398, "LDA": 1.568}, "tensile_wall's_width_nm": {"r²SCAN+rVV10": 6.96, "optB86b-vdW": 6.42, "LDA": 5.95}}, "r²SCAN+rVV10_along_the_long_diagonal": {"shift_from_the_eclipsed_stacking_A": [0.0, 0.953, 1.906, 2.383, 2.859], "energy_meV_per_cell": [66.87, 41.81, 0.0, 7.92, 13.89], "spacing_A": [3.894, 3.639, 3.3, 3.361, 3.41], "potential's_step_mV": [0.0, -7.3, -42.6, -27.0, 0.0]}, "r²SCAN+rVV10_structure_in_the_first_hollow": {"cell_A": [[2.8591, -1.6507, 0.0], [2.8591, 1.6507, 0.0], [0.0, 0.0, 24.0]], "fractional_positions": {"S": "0.0000 0.0000 0.2984; 0.3333 0.3333 0.7016", "W": "0.3333 0.3333 0.3613; 0.6667 0.6667 0.6387", "Se": "0.0000 0.0000 0.4313; 0.3333 0.3333 0.5688"}}, "run_times": ["r²SCAN+rVV10 relaxation in VASP, 8 runs (3 to 6 atoms): 49 to 214 s each on 8 vCPUs (AMD EPYC).", "r²SCAN+rVV10 relaxation in VASP, 4 runs (6 atoms): 252 to 272 s each on 16 vCPUs (AMD EPYC, Intel Xeon).", "r²SCAN+rVV10 single point and bands in VASP (6 atoms): 138 s on 16 vCPUs (AMD EPYC).", "r²SCAN+rVV10 single points in VASP, 2 runs (6 atoms): 71 to 285 s each on 8 vCPUs (AMD EPYC).", "rev-vdW-DF2 relaxation in VASP, 10 runs (3 to 6 atoms): 59 to 185 s each on 8 vCPUs (AMD EPYC).", "rev-vdW-DF2 single point and bands in VASP (6 atoms): 64 s on 8 vCPUs (AMD EPYC).", "rev-vdW-DF2 single point and bands with spin–orbit coupling in VASP (6 atoms): 229 s on 16 vCPUs (AMD EPYC).", "rev-vdW-DF2 single points in VASP (6 atoms): 174 s on 8 vCPUs (AMD EPYC).", "optB86b-vdW relaxation in VASP, 10 runs (3 to 6 atoms): 40 to 320 s each on 8 vCPUs (AMD EPYC, Intel Xeon).", "optB86b-vdW single point and bands in VASP (6 atoms): 93 s on 8 vCPUs (AMD EPYC).", "optB86b-vdW single points in VASP (6 atoms): 159 s on 8 vCPUs (Intel Xeon).", "LDA relaxation in VASP, 10 runs (3 to 6 atoms): 27 to 296 s each on 8 vCPUs (AMD EPYC).", "LDA single point and bands in VASP (6 atoms): 74 s on 8 vCPUs (AMD EPYC).", "LDA single points in VASP (6 atoms): 140 s on 8 vCPUs (AMD EPYC).", "HSE06-D3(BJ) single point in VASP, 3 runs (6 atoms): 787 to 1,161 s each on 32 vCPUs (AMD EPYC).", "r²SCAN+rVV10 single points with spin in VASP (6 atoms): 420 s on 8 vCPUs (AMD EPYC).", "r²SCAN+rVV10 single points of the layers, together and alone, in VASP (6 atoms): 151 s on 8 vCPUs (AMD EPYC).", "RPA single point on PBEsol's orbitals in VASP, 2 runs (6 atoms): 1,636 to 2,688 s each on 32 vCPUs (AMD EPYC)."]}